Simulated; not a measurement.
{"formula": "FeZr3F15", "space_group": "R-3c", "property": "infrared spectrum", "method": {"name": "r²SCAN+U (U = 2.5 eV on Fe), from the harmonic vibrations at Γ and the Born charges, with those charges from Berry phases, and with the electronic permittivity in HSE06", "program": "dft", "known_error": "In our tests of r²SCAN on 200 measured infrared and Raman lines of 41 crystals, half of the frequencies were within 1.6% and nine in ten within 7%, soft ones worst, but no intensity was compared with a measurement; none of those tests was on a magnet."}, "notes": ["In our tests HSE06's electronic permittivity was 5% below the measured one in MnO, and 7 to 25% below PBEsol+U's in four oxides.", "By symmetry, the optical modes are 8A1g + 19Eg, seen in Raman spectra alone; 10A2u + 18Eu, seen in infrared spectra alone; and 8A1u + 11A2g, seen in neither.", "Only a few kinds of bond are examined in naming a mode's motion, so it may also stretch others.", "The lines are at their harmonic, transverse frequencies. Stability away from Γ wasn't calculated. Intensities are areas, averaged over directions and for a mole of the formula as it's written. A relative one has the largest as 100, and is null where symmetry forbids the line. Brackets give the direction of the field that is absorbed. Only the main shares of the kinetic energy are given.", "The remaining notes are on the crystal's structure and ground state.", "In our tests on five chlorides and bromides, the gap in r²SCAN with a U was up to 1.5 eV too narrow. We have tested no fluoride, whose gap may be several eV too narrow.", "r²SCAN+U can choose the wrong magnetic order, or give one to a crystal that really has none."], "caution": "The crystal's structure or ground state is in some doubt; see the notes after the results.", "values": {"infrared_active_lines": 28, "strongest_line_cm-1": 471, "its_intensity_km_per_mol": 2507, "total_intensity_km_per_mol": 9628, "highest_polar_longitudinal_frequency_cm-1": 662, "lines": [{"frequency_cm-1": 68, "symmetry": "A2g", "relative_intensity": null, "raman_active": false, "kinetic_energy": "F 51%, Zr 29%, Fe 20%"}, {"frequency_cm-1": 78, "symmetry": "Eg", "relative_intensity": null, "raman_active": true, "kinetic_energy": "F 52%, Zr 41%"}, {"frequency_cm-1": 92, "symmetry": "Eg", "relative_intensity": null, "raman_active": true, "kinetic_energy": "F 93%"}, {"frequency_cm-1": 93, "symmetry": "A2u (∥ c)", "relative_intensity": 0, "raman_active": false, "kinetic_energy": "Zr 45%, F 42%"}, {"frequency_cm-1": 96, "symmetry": "Eu (⊥ c)", "relative_intensity": 0, "raman_active": false, "kinetic_energy": "F 97%"}, {"frequency_cm-1": 121, "symmetry": "Eg", "relative_intensity": null, "raman_active": true, "kinetic_energy": "F 72%, Zr 28%"}, {"frequency_cm-1": 125, "symmetry": "A1g", "relative_intensity": null, "raman_active": true, "kinetic_energy": "Zr 59%, F 41%"}, {"frequency_cm-1": 127, "symmetry": "A1u", "relative_intensity": null, "raman_active": false, "kinetic_energy": "F 89%"}, {"frequency_cm-1": 136, "symmetry": "A1g", "relative_intensity": null, "raman_active": true, "kinetic_energy": "F 96%"}, {"frequency_cm-1": 136, "symmetry": "Eg", "relative_intensity": null, "raman_active": true, "kinetic_energy": "F 58%, Zr 27%, Fe 15%"}, {"frequency_cm-1": 143, "symmetry": "Eu (⊥ c)", "relative_intensity": 5, "raman_active": false, "kinetic_energy": "F 62%, Zr 36%"}, {"frequency_cm-1": 145, "symmetry": "A2u (∥ c)", "relative_intensity": 0, "raman_active": false, "kinetic_energy": "F 80%, Zr 18%"}, {"frequency_cm-1": 146, "symmetry": "A2g", "relative_intensity": null, "raman_active": false, "kinetic_energy": "F 73%, Zr 26%"}, {"frequency_cm-1": 166, "symmetry": "Eu (⊥ c)", "relative_intensity": 0, "raman_active": false, "kinetic_energy": "F 90%"}, {"frequency_cm-1": 179, "symmetry": "Eg", "relative_intensity": null, "raman_active": true, "kinetic_energy": "F 70%, Zr 20%"}, {"frequency_cm-1": 200, "symmetry": "A2g", "relative_intensity": null, "raman_active": false, "kinetic_energy": "F 87%"}, {"frequency_cm-1": 203, "symmetry": "A2u (∥ c)", "relative_intensity": 5, "raman_active": false, "kinetic_energy": "F 62%, Zr 24%"}, {"frequency_cm-1": 206, "symmetry": "Eu (⊥ c)", "relative_intensity": 23, "raman_active": false, "kinetic_energy": "F 59%, Fe 26%"}, {"frequency_cm-1": 206, "symmetry": "A1u", "relative_intensity": null, "raman_active": false, "kinetic_energy": "F 100%"}, {"frequency_cm-1": 210, "symmetry": "Eu (⊥ c)", "relative_intensity": 14, "raman_active": false, "kinetic_energy": "F 80%, Zr 19%"}, {"frequency_cm-1": 210, "symmetry": "A2g", "relative_intensity": null, "raman_active": false, "kinetic_energy": "F 67%, Zr 26%"}, {"frequency_cm-1": 214, "symmetry": "Eg", "relative_intensity": null, "raman_active": true, "kinetic_energy": "F 92%"}, {"frequency_cm-1": 215, "symmetry": "A2u (∥ c)", "relative_intensity": 0, "raman_active": false, "kinetic_energy": "F 85%"}, {"frequency_cm-1": 218, "symmetry": "A2g", "relative_intensity": null, "raman_active": false, "kinetic_energy": "F 67%, Zr 33%"}, {"frequency_cm-1": 221, "symmetry": "A1g", "relative_intensity": null, "raman_active": true, "kinetic_energy": "F 81%, Zr 19%"}, {"frequency_cm-1": 230, "symmetry": "Eu (⊥ c)", "relative_intensity": 72, "raman_active": false, "kinetic_energy": "F 66%, Zr 34%"}, {"frequency_cm-1": 235, "symmetry": "Eg", "relative_intensity": null, "raman_active": true, "kinetic_energy": "F 83%, Zr 16%"}, {"frequency_cm-1": 245, "symmetry": "Eu (⊥ c)", "relative_intensity": 2, "raman_active": false, "kinetic_energy": "F 82%"}, {"frequency_cm-1": 245, "symmetry": "A1u", "relative_intensity": null, "raman_active": false, "kinetic_energy": "F 96%"}, {"frequency_cm-1": 247, "symmetry": "A2g", "relative_intensity": null, "raman_active": false, "kinetic_energy": "F 51%, Zr 26%, Fe 22%"}, {"frequency_cm-1": 247, "symmetry": "Eu (⊥ c)", "relative_intensity": 5, "raman_active": false, "kinetic_energy": "F 92%"}, {"frequency_cm-1": 251, "symmetry": "A2u (∥ c)", "relative_intensity": 7, "raman_active": false, "kinetic_energy": "F 93%"}, {"frequency_cm-1": 258, "symmetry": "A1g", "relative_intensity": null, "raman_active": true, "kinetic_energy": "F 90%"}, {"frequency_cm-1": 260, "symmetry": "Eg", "relative_intensity": null, "raman_active": true, "kinetic_energy": "F 83%, Zr 16%"}, {"frequency_cm-1": 260, "symmetry": "Eu (⊥ c)", "relative_intensity": 2, "raman_active": false, "kinetic_energy": "F 87%"}, {"frequency_cm-1": 264, "symmetry": "A2u (∥ c)", "relative_intensity": 46, "raman_active": false, "kinetic_energy": "F 64%, Fe 18%, Zr 18%"}, {"frequency_cm-1": 269, "symmetry": "Eg", "relative_intensity": null, "raman_active": true, "kinetic_energy": "F 76%, Fe 18%"}, {"frequency_cm-1": 277, "symmetry": "Eg", "relative_intensity": null, "raman_active": true, "kinetic_energy": "F 77%, Zr 22%"}, {"frequency_cm-1": 305, "symmetry": "A2g", "relative_intensity": null, "raman_active": false, "kinetic_energy": "F 83%"}, {"frequency_cm-1": 305, "symmetry": "Eg", "relative_intensity": null, "raman_active": true, "kinetic_energy": "F 68%, Zr 19%"}, {"frequency_cm-1": 306, "symmetry": "A1u", "relative_intensity": null, "raman_active": false, "kinetic_energy": "F 97%"}, {"frequency_cm-1": 318, "symmetry": "Eu (⊥ c)", "relative_intensity": 0, "raman_active": false, "kinetic_energy": "F 50%, Zr 43%"}, {"frequency_cm-1": 321, "symmetry": "A1g", "relative_intensity": null, "raman_active": true, "kinetic_energy": "F 100%"}, {"frequency_cm-1": 325, "symmetry": "Eg", "relative_intensity": null, "raman_active": true, "kinetic_energy": "F 96%"}, {"frequency_cm-1": 328, "symmetry": "Eu (⊥ c)", "relative_intensity": 0, "raman_active": false, "kinetic_energy": "F 81%"}, {"frequency_cm-1": 343, "symmetry": "A2u (∥ c)", "relative_intensity": 4, "raman_active": false, "kinetic_energy": "F 53%, Zr 27%, Fe 20%", "motion": "stretches Zr–F"}, {"frequency_cm-1": 359, "symmetry": "Eu (⊥ c)", "relative_intensity": 6, "raman_active": false, "kinetic_energy": "F 74%, Zr 25%"}, {"frequency_cm-1": 360, "symmetry": "A1u", "relative_intensity": null, "raman_active": false, "kinetic_energy": "Zr 78%, F 22%"}, {"frequency_cm-1": 362, "symmetry": "Eg", "relative_intensity": null, "raman_active": true, "kinetic_energy": "F 72%, Zr 23%"}, {"frequency_cm-1": 377, "symmetry": "Eu (⊥ c)", "relative_intensity": 2, "raman_active": false, "kinetic_energy": "F 72%, Zr 24%", "motion": "stretches Zr–F"}, {"frequency_cm-1": 387, "symmetry": "Eg", "relative_intensity": null, "raman_active": true, "kinetic_energy": "F 95%", "motion": "stretches Zr–F"}, {"frequency_cm-1": 388, "symmetry": "A1u", "relative_intensity": null, "raman_active": false, "kinetic_energy": "F 98%"}, {"frequency_cm-1": 393, "symmetry": "A1g", "relative_intensity": null, "raman_active": true, "kinetic_energy": "F 100%"}, {"frequency_cm-1": 397, "symmetry": "Eu (⊥ c)", "relative_intensity": 0, "raman_active": false, "kinetic_energy": "F 98%"}, {"frequency_cm-1": 400, "symmetry": "Eg", "relative_intensity": null, "raman_active": true, "kinetic_energy": "F 73%, Zr 26%"}, {"frequency_cm-1": 407, "symmetry": "A2g", "relative_intensity": null, "raman_active": false, "kinetic_energy": "F 67%, Zr 32%", "motion": "stretches Zr–F"}, {"frequency_cm-1": 417, "symmetry": "A2u (∥ c)", "relative_intensity": 6, "raman_active": false, "kinetic_energy": "F 82%, Fe 17%", "motion": "stretches Fe–F"}, {"frequency_cm-1": 421, "symmetry": "Eg", "relative_intensity": null, "raman_active": true, "kinetic_energy": "F 86%", "motion": "stretches Zr–F"}, {"frequency_cm-1": 431, "symmetry": "Eu (⊥ c)", "relative_intensity": 9, "raman_active": false, "kinetic_energy": "F 78%, Fe 19%", "motion": "stretches Fe–F"}, {"frequency_cm-1": 433, "symmetry": "A2g", "relative_intensity": null, "raman_active": false, "kinetic_energy": "F 83%", "motion": "stretches Zr–F"}, {"frequency_cm-1": 437, "symmetry": "Eg", "relative_intensity": null, "raman_active": true, "kinetic_energy": "F 65%, Zr 20%"}, {"frequency_cm-1": 446, "symmetry": "A2g", "relative_intensity": null, "raman_active": false, "kinetic_energy": "F 78%", "motion": "stretches Zr–F"}, {"frequency_cm-1": 447, "symmetry": "Eu (⊥ c)", "relative_intensity": 14, "raman_active": false, "kinetic_energy": "F 92%", "motion": "stretches Zr–F"}, {"frequency_cm-1": 455, "symmetry": "A1g", "relative_intensity": null, "raman_active": true, "kinetic_energy": "F 93%", "motion": "stretches Zr–F"}, {"frequency_cm-1": 461, "symmetry": "Eg", "relative_intensity": null, "raman_active": true, "kinetic_energy": "F 92%", "motion": "stretches Zr–F"}, {"frequency_cm-1": 466, "symmetry": "A2u (∥ c)", "relative_intensity": 3, "raman_active": false, "kinetic_energy": "F 98%", "motion": "stretches Zr–F"}, {"frequency_cm-1": 471, "symmetry": "Eu (⊥ c)", "relative_intensity": 100, "raman_active": false, "kinetic_energy": "F 93%", "motion": "stretches Zr–F"}, {"frequency_cm-1": 473, "symmetry": "A2u (∥ c)", "relative_intensity": 57, "raman_active": false, "kinetic_energy": "F 94%", "motion": "stretches Zr–F"}, {"frequency_cm-1": 482, "symmetry": "A2g", "relative_intensity": null, "raman_active": false, "kinetic_energy": "F 94%", "motion": "stretches Zr–F"}, {"frequency_cm-1": 531, "symmetry": "A1u", "relative_intensity": null, "raman_active": false, "kinetic_energy": "F 100%", "motion": "stretches Zr–F"}, {"frequency_cm-1": 566, "symmetry": "A1g", "relative_intensity": null, "raman_active": true, "kinetic_energy": "F 99%", "motion": "stretches Zr–F and Fe–F"}, {"frequency_cm-1": 607, "symmetry": "Eu (⊥ c)", "relative_intensity": 0, "raman_active": false, "kinetic_energy": "F 99%", "motion": "stretches Zr–F"}, {"frequency_cm-1": 630, "symmetry": "A1u", "relative_intensity": null, "raman_active": false, "kinetic_energy": "F 99%", "motion": "stretches Zr–F"}, {"frequency_cm-1": 648, "symmetry": "Eg", "relative_intensity": null, "raman_active": true, "kinetic_energy": "F 97%", "motion": "stretches Zr–F"}]}, "structure": {"cell": {"a": 11.95, "c": 11.059}, "sites": [["Fe", "6a", 0, 0, 0.25], ["Zr", "18e", 0.432, 0, 0.25], ["F", "18e", 0.7077, 0, 0.25], ["F", "36f", 0.0579, 0.4808, 0.6227], ["F", "36f", 0.0734, 0.155, 0.1486]], "relaxed_in": "r²SCAN+U (U = 2.5 eV on Fe)", "starting_structure": "a guess, made by putting other elements into another crystal's structure, and relaxing or resizing it with learned potentials"}, "ground_state": {"method": "r²SCAN+U", "program": "dft", "energy_above_hull_meV_per_atom": 5, "magnetic_order": "ferromagnetic", "kind_of_order_is_decided_in_this_method": false}, "notes_on_the_results": {"notes": ["The Born charges, as means over directions and each element's atoms, are 3.77 for Fe, 5.42 for Zr and −1.34 for F. A line's dipole needn't follow from the mean Born charges, since their principal values run from −2.71 to −0.65 for F.", "The remaining notes are on the crystal's structure and ground state.", "The magnetic order is undecided, since the lowest states are too close to rank with confidence."]}, "run_times": {"this_property": ["r²SCAN+U finite-difference Γ-point phonons with their ground state (38 atoms, 3×3×3 k-mesh, spin-polarised): 8.4 min on 16 vCPUs (Intel Xeon).", "r²SCAN+U single point with Berry-phase polarisation (38 atoms, 3×3×3 k-mesh, spin-polarised): 28 s on 4 vCPUs (AMD EPYC).", "r²SCAN+U single point with Berry-phase polarisation, 21 runs (38 atoms, 3×3×3 k-mesh, spin-polarised): 16 to 51 s each on 16 vCPUs, summing to 12 min.", "HSE06 single point (38 atoms, 2×2×2 k-mesh, spin-polarised): 37 s on 16 vCPUs (Intel Xeon).", "HSE06 DFPT permittivity and Born charges with their ground state (38 atoms, 2×2×2 k-mesh, further k-points of its own for the field's response, spin-polarised): 6.5 min on 32 vCPUs (Intel Xeon).", "Together these used 9.1 vCPU-hours."]}}